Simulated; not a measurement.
{"material": "amorphous SiO₂/largely crystalline HfO₂ with an oxide layer of Ac, at 3.6×10¹⁴ cations/cm²", "family": "thinner and thicker dipole layers between amorphous silica and largely crystalline hafnia", "design": {"dopant": "Ac", "codopant": null, "share": 50, "cations": 4}, "added_cations_1e14_per_cm2": {"Ac": 3.63}, "method": "Learned potentials made this structure. NEP89 quenched the two films, and PET-MAD relaxed them, and then, with every mass set to 25 u, melted the middle of the stack at 5000 K, held it at 3200 K for 4.5 ps, cooled it to 1400 K in 9 ps and then to 100 K, and relaxed it. r²SCAN at 500 eV (PAW, Γ point, dipole correction) then relaxed it for up to 12 steps, towards 0.12 eV/Å. Atoms tagged 0 stayed where the potentials put them, and those tagged 2 moved as one body. The undoped stacks' and crystalline oxides' values were calculated beforehand in the DFT code, with the same PAW files. A threshold shift is the vacuum step of a blank, which is the same stack with a layer of HfO₂, less this stack's. The blank's layer has as many cations as this one. What HSE06 adds to the blank is taken from a blank with eight. No cell was tested for whether bonds still join the silica to the hafnia.", "check_against_measurements": "At this dose the method failed its check. With La, Al and Y, mean shifts from the blank were 0.165 V off, where predicting no shift gives 0.166, though the three came out in the measured order. From the stack with no layer, which wasn't the check's zero, they were 0.05 V off. The measured values were interpolated or scaled from other doses, and the other elements and quantities are unchecked at this one. No measured shift was compared for Ac.", "limits": "There is no silicon channel, gate metal or fixed charge, and the layer was put at the interface by hand. The potentials have no explicit long-range electrostatics. PET-MAD's energies favour large dipoles more than r²SCAN's do, so it probably exaggerates differences between layers. The slab's free faces can set its gap. The melt's height is fixed by an assumed volume for each oxide, which the added thickness mostly repeats.", "note": "This is one small glass. Its step scatters from glass to glass by 0.6 to 1.2 V, depending on the layer, so only the mean of many is a prediction. A state's shares are as the DFT code divides it among the atoms, and another division would give other shares.", "zero_of_the_shifts": "The blank only adds HfO₂ to HfO₂, which should shift nothing, yet its vacuum step lies 0.21 ± 0.05 V from that of the stack with no layer, for an unknown cause. So the zero of these shifts is unsure by about that much, and those from the blank were mostly more negative than the measured ones.", "threshold_shift_of_all_cells_V": {"mean": -0.321, "standard_error": 0.074, "cells": 128, "mean_from_the_stack_with_no_layer": -0.108}, "r2SCAN": {"vacuum_step_hafnia_less_silica_eV": -1.091, "slab_gap_eV": 4.422, "highest_filled_state_shares": {"O": 0.94, "Si": 0.03, "Hf": 0.01, "Ac": 0.01}, "lowest_empty_state_shares": {"O": 0.39, "Si": 0.0, "Hf": 0.61, "Ac": 0.0}, "threshold_shift_V": 0.33, "largest_force_left_eV_per_angstrom": 0.104, "dopants": {"Ac": {"effective_coordination_number": 5.55, "oxygen_bond_angstrom": 2.511, "share_of_its_oxygens_on_Si": 0.39, "share_of_its_oxygens_on_Hf": 0.67}}, "Si_O_Si_bridges": 46, "oxygens_on_one_Si": 5, "O_O_bonds": 0}, "structure_from_the_learned_potentials": {"cell_angstrom": [10.5, 10.5, 28.0], "elements": "O Si O O O Si Si Si Si O O Si O O Si O O Si O O O Si O O O O O Si Si Si O O O O O Si O Si O Si O O O Si Si O O O Si Si O O Si O Si O O O O O O Si O O Si O O O O O O Si Hf O O Hf O Hf O Hf O O Hf O Hf O O O O O Hf Hf Hf O O Hf O O O Hf O Hf O Hf O O O O Hf Hf Hf Hf O Hf O O O Hf O O O O O Hf O Hf O O O O Hf O O O O Hf O O O O O Hf O O O Ac O Ac Ac O Ac O O O", "tags": "0001011010000111101011011110001101000101110000011001111010000110010101112222112111222211111122212211222211112211122221122121221111122111212222111111111111", "positions_angstrom": [[9.705, 2.914, 5.141], [5.353, 4.503, 6.552], [2.316, 9.972, 5.666], [5.89, 3.649, 10.462], [0.91, 6.389, 7.482], [8.891, 6.351, 11.986], [5.159, 10.468, 11.521], [0.956, 6.766, 5.882], [1.235, 6.661, 11.453], [6.154, 0.969, 7.747], [7.594, 1.298, 5.579], [10.492, 2.656, 8.291], [0.578, 3.699, 7.196], [7.628, 8.601, 10.134], [4.417, 2.796, 10.904], [1.342, 7.106, 9.902], [2.192, 9.839, 10.033], [9.18, 1.547, 5.918], [5.297, 10.07, 9.955], [6.654, 5.392, 6.172], [2.666, 2.83, 10.831], [2.372, 9.386, 11.577], [1.204, 1.643, 8.669], [1.142, 10.102, 12.434], [7.839, 7.497, 12.501], [5.125, 1.554, 11.84], [8.633, 4.97, 12.705], [7.882, 5.614, 7.178], [3.874, 9.891, 6.202], [2.011, 6.292, 8.667], [10.395, 6.989, 12.337], [6.348, 6.238, 9.804], [5.508, 2.968, 6.035], [1.395, 5.057, 11.554], [10.183, 0.298, 5.568], [0.75, 9.684, 6.131], [4.953, 0.424, 5.5], [7.694, 7.112, 9.477], [9.308, 1.839, 7.516], [4.187, 3.871, 13.818], [10.305, 0.164, 10.182], [4.26, 3.936, 12.237], [0.666, 5.363, 5.059], [6.073, 1.426, 6.182], [3.725, 6.947, 6.365], [9.153, 5.271, 6.333], [5.13, 4.514, 8.173], [2.309, 4.797, 9.167], [1.6, 3.924, 10.343], [10.303, 4.247, 5.874], [4.221, 5.457, 5.907], [0.09, 3.462, 9.77], [1.044, 0.081, 9.1], [9.0, 9.772, 12.187], [6.266, 4.674, 9.292], [3.804, 10.355, 7.766], [10.039, 1.638, 12.56], [2.442, 7.147, 5.429], [4.506, 8.368, 6.127], [0.769, 9.697, 7.764], [0.193, 8.203, 5.665], [7.702, 8.925, 11.739], [6.434, 9.785, 12.252], [7.91, 7.113, 7.828], [4.909, 0.551, 8.716], [2.248, 7.807, 12.099], [7.689, 4.542, 8.399], [4.385, 1.894, 9.44], [3.37, 6.848, 7.961], [3.799, 9.824, 12.144], [8.874, 6.357, 10.346], [10.22, 0.253, 11.798], [0.894, 6.587, 22.502], [0.885, 2.585, 20.934], [0.893, 5.11, 21.118], [4.392, 1.333, 22.515], [9.644, 9.002, 19.225], [2.778, 5.26, 16.651], [2.643, 5.437, 22.934], [1.091, 2.574, 18.768], [7.912, 8.868, 17.188], [6.104, 6.481, 19.145], [6.141, 3.996, 21.408], [6.143, 0.185, 22.941], [0.89, 1.33, 22.514], [7.889, 10.364, 21.12], [5.949, 1.274, 18.74], [2.523, 6.453, 18.456], [2.658, 8.926, 19.262], [0.928, 8.797, 17.284], [6.073, 5.11, 17.666], [4.224, 2.431, 18.845], [7.892, 6.586, 22.505], [4.388, 7.834, 20.927], [0.892, 10.365, 21.113], [7.697, 2.488, 18.779], [2.64, 2.627, 22.889], [7.887, 2.587, 20.929], [2.679, 3.761, 19.309], [9.676, 10.026, 17.288], [6.144, 7.876, 22.882], [7.891, 1.335, 22.513], [4.392, 10.361, 21.126], [2.642, 3.995, 21.413], [9.641, 3.348, 19.001], [0.661, 1.022, 17.461], [5.753, 3.624, 14.409], [7.67, 6.185, 17.143], [6.141, 9.248, 21.41], [9.641, 9.251, 21.399], [2.623, 10.237, 17.56], [5.076, 2.223, 15.78], [6.287, 0.712, 15.772], [4.392, 6.581, 22.51], [2.635, 7.879, 22.88], [9.634, 2.631, 22.891], [7.887, 7.836, 20.92], [0.894, 7.554, 18.875], [4.505, 3.724, 17.153], [9.643, 5.442, 22.932], [4.391, 5.11, 21.119], [8.28, 0.833, 17.88], [9.642, 7.882, 22.87], [4.376, 7.643, 18.738], [4.388, 2.583, 20.929], [2.64, 9.247, 21.405], [4.558, 6.342, 17.065], [1.433, 3.654, 16.995], [7.344, 3.502, 17.086], [3.844, 1.309, 17.065], [7.934, 7.522, 18.755], [9.643, 0.187, 22.93], [6.142, 5.435, 22.933], [2.323, 10.156, 15.526], [6.229, 8.972, 19.25], [6.345, 10.178, 17.528], [2.637, 0.185, 22.933], [9.761, 6.44, 18.685], [7.891, 5.114, 21.117], [0.894, 7.836, 20.916], [6.138, 2.628, 22.884], [9.64, 3.998, 21.414], [6.056, 3.778, 19.307], [3.414, 5.003, 14.699], [9.574, 3.104, 14.978], [1.054, 1.714, 14.925], [1.169, 6.245, 15.987], [1.055, 8.37, 14.746], [9.611, 4.819, 16.651], [2.59, 1.184, 19.135], [8.032, 2.867, 13.319], [10.011, 10.095, 15.327], [4.458, 9.196, 17.396], [3.542, 2.437, 14.433]]}, "structure_after_r2SCAN": {"cell_angstrom": [10.5, 10.5, 28.0], "elements": "O Si O O O Si Si Si Si O O Si O O Si O O Si O O O Si O O O O O Si Si Si O O O O O Si O Si O Si O O O Si Si O O O Si Si O O Si O Si O O O O O O Si O O Si O O O O O O Si Hf O O Hf O Hf O Hf O O Hf O Hf O O O O O Hf Hf Hf O O Hf O O O Hf O Hf O Hf O O O O Hf Hf Hf Hf O Hf O O O Hf O O O O O Hf O Hf O O O O Hf O O O O Hf O O O O O Hf O O O Ac O Ac Ac O Ac O O O", "tags": "0001011010000111101011011110001101000101110000011001111010000110010101112222112111222211111122212211222211112211122221122121221111122111212222111111111111", "positions_angstrom": [[9.705, 2.914, 5.141], [5.353, 4.503, 6.552], [2.316, 9.972, 5.666], [5.954, 3.575, 10.428], [0.91, 6.389, 7.482], [8.828, 6.338, 11.954], [5.077, 10.465, 11.534], [0.956, 6.766, 5.882], [1.194, 6.646, 11.426], [6.154, 0.969, 7.747], [7.594, 1.298, 5.579], [10.492, 2.656, 8.291], [0.578, 3.699, 7.196], [7.51, 8.594, 10.117], [4.402, 2.794, 10.861], [1.309, 7.097, 9.881], [2.17, 9.843, 10.006], [9.18, 1.547, 5.918], [5.245, 10.08, 9.966], [6.654, 5.392, 6.172], [2.622, 2.784, 10.815], [2.298, 9.382, 11.55], [1.204, 1.643, 8.669], [1.008, 10.048, 12.339], [7.776, 7.477, 12.48], [5.099, 1.562, 11.824], [8.575, 4.959, 12.656], [7.882, 5.614, 7.178], [3.874, 9.891, 6.202], [2.011, 6.292, 8.667], [10.344, 6.973, 12.288], [6.323, 6.213, 9.797], [5.508, 2.968, 6.035], [1.37, 5.047, 11.542], [10.183, 0.298, 5.568], [0.75, 9.684, 6.131], [4.953, 0.424, 5.5], [7.648, 7.116, 9.465], [9.308, 1.839, 7.516], [4.046, 3.918, 13.646], [10.226, 0.101, 10.075], [4.229, 4.028, 12.062], [0.666, 5.363, 5.059], [6.073, 1.426, 6.182], [3.725, 6.947, 6.365], [9.153, 5.271, 6.333], [5.13, 4.514, 8.173], [2.31, 4.797, 9.17], [1.587, 3.913, 10.337], [10.303, 4.247, 5.874], [4.221, 5.457, 5.907], [0.072, 3.48, 9.744], [1.024, 0.08, 9.085], [8.866, 9.794, 12.09], [6.274, 4.651, 9.29], [3.804, 10.355, 7.766], [9.96, 1.641, 12.361], [2.442, 7.147, 5.429], [4.506, 8.368, 6.127], [0.769, 9.697, 7.764], [0.193, 8.203, 5.665], [7.587, 8.898, 11.725], [6.312, 9.726, 12.268], [7.91, 7.113, 7.828], [4.909, 0.551, 8.716], [2.214, 7.795, 12.057], [7.689, 4.542, 8.399], [4.369, 1.909, 9.404], [3.37, 6.848, 7.961], [3.693, 9.878, 12.138], [8.843, 6.381, 10.315], [10.111, 0.22, 11.685], [0.716, 6.443, 22.196], [0.708, 2.44, 20.628], [0.716, 4.966, 20.812], [4.214, 1.189, 22.208], [9.464, 8.87, 18.932], [2.594, 5.127, 16.491], [2.466, 5.292, 22.628], [0.904, 2.441, 18.47], [7.733, 8.753, 16.883], [5.935, 6.361, 18.864], [5.964, 3.852, 21.102], [5.966, 0.04, 22.634], [0.713, 1.185, 22.208], [7.712, 10.219, 20.814], [5.751, 1.169, 18.391], [2.396, 6.324, 18.27], [2.479, 8.802, 18.974], [0.758, 8.7, 17.026], [5.897, 5.018, 17.366], [4.042, 2.322, 18.544], [7.715, 6.441, 22.198], [4.211, 7.689, 20.62], [0.714, 10.221, 20.806], [7.511, 2.372, 18.47], [2.463, 2.482, 22.582], [7.71, 2.442, 20.622], [2.499, 3.652, 18.998], [9.499, 9.913, 17.008], [5.967, 7.732, 22.576], [7.714, 1.19, 22.206], [4.215, 10.217, 20.819], [2.464, 3.85, 21.106], [9.459, 3.208, 18.711], [0.482, 0.876, 17.228], [5.581, 3.659, 14.279], [7.476, 6.104, 16.842], [5.964, 9.104, 21.104], [9.463, 9.106, 21.092], [2.438, 10.141, 17.293], [4.874, 2.124, 15.499], [6.082, 0.612, 15.459], [4.215, 6.436, 22.203], [2.458, 7.734, 22.573], [9.457, 2.486, 22.584], [7.71, 7.692, 20.613], [0.724, 7.4, 18.56], [4.32, 3.631, 16.88], [9.465, 5.297, 22.626], [4.214, 4.965, 20.813], [8.09, 0.71, 17.596], [9.465, 7.737, 22.563], [4.219, 7.545, 18.446], [4.211, 2.438, 20.623], [2.463, 9.103, 21.098], [4.376, 6.254, 16.796], [1.244, 3.509, 16.72], [7.168, 3.404, 16.813], [3.594, 1.259, 16.75], [7.755, 7.409, 18.45], [9.466, 0.042, 22.624], [5.965, 5.29, 22.626], [2.185, 10.06, 15.276], [6.061, 8.859, 18.947], [6.186, 10.067, 17.203], [2.46, 0.04, 22.627], [9.565, 6.316, 18.43], [7.714, 4.969, 20.811], [0.717, 7.691, 20.609], [5.961, 2.483, 22.577], [9.462, 3.854, 21.107], [5.876, 3.664, 19.013], [3.202, 5.008, 14.495], [9.362, 2.921, 14.795], [0.896, 1.62, 14.657], [0.988, 6.16, 15.92], [0.935, 8.237, 14.567], [9.423, 4.71, 16.377], [2.434, 1.068, 18.875], [7.832, 2.796, 13.1], [9.844, 9.97, 15.074], [4.29, 9.116, 17.122], [3.389, 2.444, 14.129]]}, "run_times": ["melt and quench of 2 cells with the learned potential PET-MAD, 64 runs (154 atoms): 1,925 to 4,629 s each on 4 vCPUs (AMD EPYC, Intel Xeon).", "r²SCAN relaxation, 128 runs (154 atoms): 229 to 1,231 s each on 16 vCPUs (AMD EPYC, Intel Xeon).", "HSE06 single point, 4 runs (154 atoms): 626 to 1,275 s each on 16 vCPUs (AMD EPYC)."]}